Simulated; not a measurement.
{"formula": "EuF2", "space_group": "Fm-3m", "property": "the optical frequencies, with the atoms that move in each", "method": {"name": "lattice dynamics at Γ, starting from the crystal as relaxed in optB86b-vdW", "program": "VASP 6.6.1", "run_in": "optB86b-vdW", "as_run": ["VASP calculated the vibrations at Γ from displacements in optB86b-vdW, for the relaxed crystal, in its magnetic order."], "in_general": "The harmonic frequencies at the zone centre of the primitive cell are calculated in the ground state's own method and magnetic order, for a metal or an insulator. They leave out the longitudinal shift, anharmonicity and the rest of the zone, so they can't show that a crystal is stable. Against 15 or more crystals' measurements, r²SCAN's and HSE06's highest frequency was typically 2 or 3% off, more if soft. Our DFT code gives the force constants, or VASP the forces on displaced atoms, from which our own scripts take them. The scripts impose the crystal's symmetry and the acoustic sum rule, and find the modes.", "caveats": ["The ground state's runs didn't search the filling of the open d or f shell, so a state of lower energy, perhaps with a gap, may have been missed."]}, "notes": ["VASP calculated the vibrations at Γ from displacements in optB86b-vdW, for the relaxed crystal, in its magnetic order."], "structure": {"cell": {"a": 5.807}, "sites": [["Eu", "4a", 0, 0, 0], ["F", "8c", 0.25, 0.25, 0.25]], "relaxed_in": "optB86b-vdW", "starting_structure": "a measured one from the Crystallography Open Database"}, "values": {"lowest_optical_vibration_at_Γ_in_cm⁻¹": 175, "highest_vibration_at_Γ_without_the_longitudinal_shift_in_cm⁻¹": 281}, "notes_on_the_results": {"notes": ["Optical vibrations at Γ in cm⁻¹, each with the element that has the largest share of its kinetic energy: 175 (×3, 80% F), 281 (×3, 100% F).", "Each element's frequency in cm⁻¹, if one of its atoms moved in every primitive cell, all in step, with the other atoms held, as a root mean square over sites and directions: Eu 78 and F 227. The root mean square of all the frequencies at Γ, with the three acoustic ones as zero, is 191 cm⁻¹."]}, "run_times": {"this_calculation": ["VASP, optB86b-vdW forces in one displaced cell for Γ phonons, 2 runs (3 atoms, 16×16×16 k-mesh, spin-polarised): 4.1 to 6.8 min each on 16 vCPUs (AMD EPYC)."]}}